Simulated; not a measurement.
{"formula": "ZnBeTe2", "space_group": "Pmn2_1", "property": "self-trapping of a carrier as a small polaron", "of": {"carrier": "hole"}, "method": {"name": "r²SCAN+rVV10 supercell at one k-point, searched from several distortions in PBEsol, with the carrier's self-interaction avoided by taking its energy from an orbital of the distorted, neutral cell and its forces from a run with a twentieth of it", "program": "VASP 6.6.1, with our DFT code for the permittivities", "known_error": "In 34 cases in oxides and halides, of which only three were free holes, it agreed with measurement on whether a carrier traps itself."}, "notes": ["A starting distortion around a single atom was calculated for Te, and for no other element.", "The values leave out spin–orbit coupling.", "The remaining notes are on the crystal's structure and ground state.", "The gap in r²SCAN+rVV10 is typically 20 to 30% too narrow, by our tests.", "With spin–orbit coupling a gap in r²SCAN+rVV10 is usually too narrow, so it needn't be nearer the real one than the gap without."], "values": {"trapping_energy_eV": 0.0}, "structure": {"cell": {"a": 4.121, "b": 7.19, "c": 6.796}, "sites": [["Zn", "2a", 0, 0.0901, 0], ["Be", "2a", 0, 0.4222, 0.4972], ["Te", "2a", 0, 0.1013, 0.3837], ["Te", "2a", 0, 0.4316, 0.8623]], "relaxed_in": "r²SCAN+rVV10", "starting_structure": "a calculated one from the Alexandria database"}, "ground_state": {"method": "r²SCAN+rVV10", "program": "our DFT code", "energy_above_hull_meV_per_atom": 24, "magnetic_order": "none"}, "notes_on_the_results": {"notes": ["The supercell has 48 atoms, and its images lie 9.9 Å apart. In that cell, at one mean-value k-point, away from Γ, VASP relaxed four starting distortions with PBEsol, in which none bound the hole, and then the likeliest of them with r²SCAN+rVV10. In r²SCAN+rVV10, at that k-point, the undistorted cell's highest filled orbital is 82% on Te, 12% on Zn and 6% on Be, counting only what lies within spheres about the atoms.", "No self-trapped hole was found. From the likeliest starting structure it spread too far to count as localised in both functionals, even when the forces that it exerts on the atoms were artificially increased. So the trapping energy is given as 0. A large polaron, wider than the cell, isn't ruled out."]}, "run_times": {"this_property": ["Our DFT code, r²SCAN single point, 2 runs (8 atoms): 4 s (54 k-points) and 10 s (180 k-points) on 4 vCPUs (AMD EPYC).", "Our DFT code, r²SCAN single point with band energies, 4 runs (8 atoms, 54 k-points): from 6 s (bands at 7 k-points) to 14 s (bands at 78 k-points) on 4 vCPUs (AMD EPYC), summing to 34 s.", "Our DFT code, r²SCAN DFPT Γ-point phonons, permittivity and Born charges with their ground state (8 atoms, 72 k-points, further k-points of its own for the field's response): 38 s on 16 vCPUs (AMD EPYC)."]}}